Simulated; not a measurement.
{"formula": "C8H20Cl4MoO2", "space_group": "P2_1/c", "property": "effective masses", "method": {"name": "r²SCAN+rVV10 without spin–orbit coupling or phonons, as the bare bands' conductivity masses, averaged over each edge's carriers at 300 K", "program": "The DFT code and BoltzTraP2 26.3.1"}, "notes": ["A carrier's mass is the harmonic mean over directions.", "The distance to the next band is the least at one k-point, among the states within 0.1 eV of the edge.", "A density-of-states mass is that of one band with both spins which would hold as many carriers.", "The moments are held in their order, which a real crystal may have lost at 300 K. Another order, even of nearly the same energy, can halve or double a heavy mass.", "Values are capped at 50 mₑ. A heavier mass is only rough, and the interpolation's noise can make it far too light.", "The remaining notes are on the crystal's structure and ground state.", "Without a U, the gap in r²SCAN+rVV10 of a compound with moments on an open d shell can be several times too narrow.", "r²SCAN+rVV10 can choose the wrong magnetic order, or give one to a crystal that really has none."], "caution": "Some of these results are doubtful; see the notes after them.", "structure": {"cell": {"a": 7.528, "b": 11.042, "c": 9.773, "beta": 120.13}, "sites": [["Mo", "2a", 0, 0, 0], ["H", "4e", 0.038, 0.2497, 0.9117], ["H", "4e", 0.1206, 0.6559, 0.9415], ["H", "4e", 0.1258, 0.5574, 0.0867], ["H", "4e", 0.191, 0.7269, 0.2695], ["H", "4e", 0.3533, 0.6308, 0.1247], ["H", "4e", 0.3127, 0.1199, 0.5737], ["H", "4e", 0.445, 0.535, 0.6708], ["H", "4e", 0.4579, 0.59, 0.9276], ["H", "4e", 0.4743, 0.6896, 0.6407], ["H", "4e", 0.4738, 0.2412, 0.5927], ["C", "4e", 0.1272, 0.7408, 0.1429], ["C", "4e", 0.1871, 0.6416, 0.0684], ["C", "4e", 0.4228, 0.6266, 0.6995], ["C", "4e", 0.4732, 0.1467, 0.6248], ["O", "4e", 0.1981, 0.6396, 0.6233], ["Cl", "4e", 0.1964, 0.0441, 0.8772], ["Cl", "4e", 0.2012, 0.1343, 0.2119]], "relaxed_in": "r²SCAN+rVV10", "starting_structure": "a measured one from the Crystallography Open Database"}, "values": {"electron_mass_mₑ": 23, "electron_masses_by_direction_mₑ": {"at 4° from the normal to the bc plane": 15, "at 4° from c": 24, "along b": 38}, "electron_density_of_states_mass_mₑ": 6.2, "effective_density_of_conduction_states_at_300_K_per_cm3": 3.9e+20, "conduction_bottom_at": "Γ", "distance_to_the_next_conduction_band_of_its_spin_eV": 0.0, "distance_to_the_conduction_bottom_of_the_other_spin_eV": 0.88, "hole_mass_mₑ": "over 50", "hole_masses_by_direction_mₑ": {"along b": "over 50", "along c": "over 50", "normal to the bc plane": "over 50"}, "hole_density_of_states_mass_mₑ": 15, "effective_density_of_valence_states_at_300_K_per_cm3": 1.4e+21, "valence_top_at": "Γ", "distance_to_the_next_valence_band_of_its_spin_eV": 0.0, "distance_to_the_valence_top_of_the_other_spin_eV": 1.33}, "ground_state": {"method": "r²SCAN+rVV10", "program": "dft", "energy_above_hull_meV_per_atom": 88, "magnetic_order": "ferromagnetic", "kind_of_order_is_decided_in_this_method": false}, "notes_on_the_results": {"notes": ["Holes, whose edge lies at Γ: 110 mₑ along b, 150 along c and 830 normal to the bc plane, with a harmonic mean of 170. Their density-of-states mass, that of one band with both spins which would hold as many carriers as all their valleys do, is 14.8 mₑ. At the edge's own wavevector, the next band of its spin lies 0.04 eV lower. Among the states within 0.1 eV of the edge, that vertical distance falls to zero. The other spin's edge lies about 1.33 eV lower.", "The gap of these bands, 0.60 eV, is well under HSE06's, 1.83, so their edges may be other states than the real ones, or have other shapes.", "A check of the slopes at some points suggests that the interpolation makes the holes about 9% too heavy.", "The remaining notes are on the crystal's structure and ground state.", "Its volume ends 7% smaller than in the measured structure from which it began. The calculation leaves out thermal and zero-point expansion.", "The magnetic order is undecided, since the lowest states are too close to rank with confidence. The spins lie 7.4 Å or more apart and hardly couple, so they would be paramagnetic at all but the lowest temperatures."], "on_the_method": {"known_error": "We have no test on magnets or on crystals of molecules or on bands as narrow as its electrons' and holes', whose masses depend strongly on the functional, and whose real carriers often hop as small polarons."}}, "run_times": {"this_property": ["r²SCAN+rVV10 single point with band energies, 5 runs (70 atoms, 64 k-points, spin-polarised): from 25 s (bands at 1 k-point) to 91 s (bands at 28 k-points) on 16 vCPUs, summing to 6.1 min.", "BoltzTraP2, band interpolation and Boltzmann transport (70 atoms, 6 bands, 32 irreducible k-points): 3 s on 4 vCPUs (AMD EPYC).", "Together these used 98 vCPU-minutes."]}}